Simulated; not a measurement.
{"material": "amorphous Zn₀.₆Dy₀.₄O₀.₈₇N₀.₂₂ on Ge", "family": "amorphous insulators on silicon, germanium and other cubic channels", "design": {"channel": "Ge", "host": "Zn", "guest": "Dy", "share": 0.4, "nitrogen": 0.2}, "what": "one cell of amorphous Zn₀.₆Dy₀.₄O₀.₈₇N₀.₂₂", "formula": "Dy22Zn33N12O48", "method": "Quenched from the melt with the learned potential PET-MAD, which also gave the vibrations, and relaxed with its cell in r²SCAN (our DFT code). The gap with vibrations is from one snapshot, so its difference from the gap at rest is noisy. A gap is at Γ. It passes over one filled level for every 20 anions, and up to as many empty ones that are spread over fewer than ten atoms. The optical permittivity is from r²SCAN in VASP.", "check_against_measurements": {"summary": "This method failed its check, against internal photoemission from one group on 12 channels and photoemission from seven groups on silicon. Between channels, a change in the insulator's conduction edge over the channel's valence edge was 0.68 eV off (root mean square), where 0.5 was allowed and predicting no change gives 0.70. A change of insulator was 0.69 eV off for electrons, against 0.64, and 0.87 for holes, against 0.92. Without silica, both were about twice as far off as predicting no change. Against internal photoemission, the conduction edges of insulators other than silica lay 0.5 eV too low on silicon, on average, and 0.5 eV too high on germanium. Barriers for holes were 0.7 eV too high on average, and Al₂O₃'s and HfO₂'s on silicon 0.9 to 2.3 eV too high. Nine of the alloy channels weren't compared, SiGe among them. The channel's gap, which the barrier for electrons subtracts, is unchecked, as are the density, the permittivity and the bonds.", "properties": {}}, "known_limit": "Where our DFT code holds a lanthanide's 4f shell in the core, it uses pslibrary's PAW files with an added f projector. That projector was set by agreement with VASP, so a repeat in VASP isn't wholly independent.", "caveats": ["The learned potential treated Dy as Y. DFT has Dy with its 4f shell in the core, so the edges leave out any 4f levels.", "By our own rule, a cell is partly crystallised if its cations' strongest Bragg peak is over half a perfect crystal's. Glassy ones have 0.15 to 0.4 of it, and some lie between.", "The hybrid's gaps of these glasses can miss those of real films by about 2 eV either way. Silica's is 9.9 eV against a measured 8.9 (Afanas'ev and Stesmans, 2000)."], "quench_ps": 15.0, "partly_crystallised": false, "density_g_cm3": 6.971, "optical_permittivity_zz": 4.541, "gap_ev": {"r2scan": 1.865, "hse06": 2.742, "dielectric_dependent_pbe0": 3.225, "dielectric_dependent_pbe0_with_vibrations": 2.995}, "cations": {"Dy": {"anions_around": 6.182, "median_bond_angstrom": 2.313}, "Zn": {"anions_around": 3.636, "median_bond_angstrom": 1.982}}, "largest_force_left_ev_angstrom": 0.042, "structure_from_learned_potential": {"lattice_angstrom": [[11.693, 0.0, 0.0], [0.0, 11.693, 0.0], [0.0, 0.0, 11.693]], "sites_fractional": [["N", 0.2428, 0.6433, 0.4459], ["O", 0.2093, 0.6067, 0.7457], ["Zn", 0.3699, 0.6108, 0.5435], ["O", 0.4077, 0.0917, 0.5141], ["Dy", 0.2142, 0.9066, 0.9658], ["Dy", 0.5774, 0.8056, 0.5813], ["Dy", 0.5383, 0.2988, 0.8195], ["Zn", 0.6369, 0.0204, 0.4118], ["O", 0.2774, 0.7545, 0.0912], ["Zn", 0.5655, 0.5127, 0.2413], ["O", 0.4777, 0.6664, 0.2325], ["Zn", 0.167, 0.84, 0.2005], ["Zn", 0.5586, 0.1373, 0.6239], ["O", 0.7278, 0.8043, 0.6888], ["Dy", 0.8309, 0.2726, 0.7743], ["Zn", 0.2126, 0.8079, 0.471], ["Dy", 0.8523, 0.4306, 0.0156], ["O", 0.3809, 0.996, 0.9511], ["O", 0.7473, 0.342, 0.1527], ["Dy", 0.3381, 0.2745, 0.5717], ["O", 0.9449, 0.2901, 0.936], ["Dy", 0.7714, 0.1782, 0.2391], ["Zn", 0.729, 0.5711, 0.4965], ["Dy", 0.4775, 0.066, 0.0904], ["O", 0.6953, 0.3511, 0.9124], ["O", 0.4949, 0.3811, 0.1606], ["Dy", 0.7543, 0.9868, 0.7536], ["Zn", 0.8356, 0.0671, 0.5238], ["O", 0.3733, 0.1085, 0.2364], ["O", 0.2049, 0.2053, 0.072], ["N", 0.5043, 0.6281, 0.6284], ["O", 0.8038, 0.0318, 0.367], ["O", 0.3086, 0.2694, 0.3811], ["Dy", 0.6449, 0.7696, 0.2762], ["O", 0.143, 0.765, 0.8796], ["O", 0.8912, 0.4782, 0.8196], ["N", 0.4156, 0.4799, 0.8695], ["O", 0.9145, 0.1133, 0.1353], ["O", 0.9606, 0.4419, 0.1737], ["Zn", 0.7046, 0.9488, 0.0642], ["Zn", 0.9174, 0.1316, 0.9798], ["Zn", 0.092, 0.106, 0.1422], ["Zn", 0.655, 0.6053, 0.0301], ["Zn", 0.1879, 0.7702, 0.716], ["N", 0.0254, 0.4002, 0.5717], ["O", 0.9784, 0.8216, 0.401], ["Zn", 0.7262, 0.5219, 0.7844], ["N", 0.6482, 0.627, 0.8781], ["Zn", 0.447, 0.7635, 0.0814], ["O", 0.1077, 0.5249, 0.9558], ["Zn", 0.9029, 0.4924, 0.6393], ["Dy", 0.1361, 0.5523, 0.5775], ["Zn", 0.6168, 0.2921, 0.0635], ["O", 0.9119, 0.1823, 0.6159], ["O", 0.6528, 0.9188, 0.9088], ["O", 0.4739, 0.9048, 0.7044], ["O", 0.6381, 0.4729, 0.3883], ["O", 0.6105, 0.1794, 0.3607], ["Zn", 0.9277, 0.3025, 0.4958], ["Dy", 0.8768, 0.7751, 0.555], ["O", 0.4232, 0.7431, 0.9141], ["Zn", 0.9424, 0.8772, 0.02], ["O", 0.6696, 0.0208, 0.5768], ["Dy", 0.9881, 0.6507, 0.851], ["O", 0.1017, 0.6726, 0.2207], ["O", 0.9789, 0.6513, 0.6551], ["N", 0.182, 0.8914, 0.6121], ["O", 0.6693, 0.1728, 0.7555], ["Zn", 0.4917, 0.8897, 0.8667], ["O", 0.657, 0.1116, 0.099], ["N", 0.075, 0.9355, 0.0989], ["O", 0.887, 0.82, 0.8801], ["Zn", 0.4519, 0.1725, 0.3681], ["Dy", 0.328, 0.008, 0.671], ["O", 0.5457, 0.8852, 0.3983], ["O", 0.1893, 0.0336, 0.8221], ["Dy", 0.2261, 0.0739, 0.3966], ["O", 0.4055, 0.1801, 0.7385], ["N", 0.7076, 0.5979, 0.1785], ["O", 0.1798, 0.1472, 0.5843], ["Zn", 0.1038, 0.2915, 0.6593], ["Dy", 0.2854, 0.1806, 0.8978], ["Dy", 0.0484, 0.038, 0.6889], ["Zn", 0.0832, 0.3726, 0.8991], ["Dy", 0.2897, 0.6344, 0.257], ["Dy", 0.8217, 0.4625, 0.2894], ["Dy", 0.2673, 0.6233, 0.9385], ["O", 0.5251, 0.89, 0.1584], ["O", 0.5321, 0.3114, 0.5812], ["N", 0.1905, 0.3111, 0.7948], ["Zn", 0.2905, 0.4446, 0.7652], ["Dy", 0.3088, 0.303, 0.1955], ["O", 0.3013, 0.451, 0.5963], ["N", 0.736, 0.459, 0.6301], ["Zn", 0.8304, 0.7064, 0.1209], ["N", 0.2571, 0.8882, 0.3296], ["N", 0.8038, 0.8598, 0.1603], ["Zn", 0.4252, 0.4438, 0.0257], ["Zn", 0.4139, 0.8996, 0.3014], ["O", 0.2884, 0.487, 0.1344], ["Dy", 0.9463, 0.9512, 0.2727], ["Zn", 0.0573, 0.5557, 0.112], ["O", 0.9, 0.0883, 0.8276], ["O", 0.9021, 0.9464, 0.6224], ["Zn", 0.7312, 0.7656, 0.856], ["Zn", 0.4961, 0.6196, 0.8019], ["O", 0.9128, 0.6183, 0.0211], ["O", 0.711, 0.7309, 0.4545], ["Zn", 0.0035, 0.669, 0.3468], ["Zn", 0.5646, 0.4778, 0.6038], ["Zn", 0.6531, 0.3181, 0.4538], ["O", 0.8138, 0.2965, 0.3877], ["O", 0.0729, 0.0925, 0.3101], ["O", 0.4595, 0.2352, 0.9824], ["O", 0.8953, 0.5778, 0.4235]]}, "structure_after_r2scan": {"lattice_angstrom": [[11.78, -0.06, 0.092], [-0.06, 11.765, 0.012], [0.092, 0.012, 11.462]], "sites_fractional": [["N", 0.2449, 0.6491, 0.4464], ["O", 0.202, 0.6021, 0.7496], ["Zn", 0.3701, 0.6187, 0.5433], ["O", 0.412, 0.0936, 0.5167], ["Dy", 0.2124, 0.9047, 0.9664], ["Dy", 0.5827, 0.8112, 0.5812], ["Dy", 0.5425, 0.2949, 0.8059], ["Zn", 0.6336, 0.0268, 0.4151], ["O", 0.2784, 0.7584, 0.0926], ["Zn", 0.56, 0.5185, 0.2487], ["O", 0.4754, 0.6727, 0.2338], ["Zn", 0.1625, 0.8418, 0.2036], ["Zn", 0.5483, 0.0937, 0.6453], ["O", 0.7313, 0.7995, 0.6892], ["Dy", 0.8322, 0.267, 0.7689], ["Zn", 0.2082, 0.8124, 0.4696], ["Dy", 0.8539, 0.4254, 0.0098], ["O", 0.3793, 0.9966, 0.9516], ["O", 0.7414, 0.3434, 0.1472], ["Dy", 0.3409, 0.2756, 0.5803], ["O", 0.9467, 0.2861, 0.9299], ["Dy", 0.7675, 0.1821, 0.2401], ["Zn", 0.7212, 0.5775, 0.4964], ["Dy", 0.4769, 0.068, 0.0913], ["O", 0.6974, 0.3502, 0.9019], ["O", 0.492, 0.3874, 0.1634], ["Dy", 0.7607, 0.9793, 0.7576], ["Zn", 0.8362, 0.063, 0.5243], ["O", 0.376, 0.121, 0.2382], ["O", 0.2058, 0.2121, 0.0765], ["N", 0.5043, 0.6382, 0.6267], ["O", 0.8003, 0.0342, 0.3644], ["O", 0.3131, 0.2744, 0.3863], ["Dy", 0.6468, 0.7734, 0.2734], ["O", 0.1421, 0.7596, 0.8857], ["O", 0.8914, 0.4727, 0.811], ["N", 0.4138, 0.484, 0.8673], ["O", 0.9162, 0.1188, 0.1399], ["O", 0.9542, 0.4383, 0.1742], ["Zn", 0.6988, 0.947, 0.0676], ["Zn", 0.9208, 0.1295, 0.981], ["Zn", 0.0922, 0.1107, 0.1446], ["Zn", 0.6513, 0.5983, 0.0321], ["Zn", 0.1859, 0.7645, 0.7178], ["N", 0.0295, 0.3981, 0.5599], ["O", 0.9814, 0.8225, 0.3973], ["Zn", 0.7257, 0.5083, 0.782], ["N", 0.6501, 0.6185, 0.876], ["Zn", 0.4477, 0.7663, 0.0797], ["O", 0.1049, 0.5186, 0.956], ["Zn", 0.9011, 0.4898, 0.6222], ["Dy", 0.1388, 0.5501, 0.5756], ["Zn", 0.6121, 0.2949, 0.0594], ["O", 0.9168, 0.1803, 0.6103], ["O", 0.653, 0.9114, 0.9087], ["O", 0.4835, 0.9286, 0.7012], ["O", 0.6296, 0.4731, 0.3954], ["O", 0.6151, 0.1881, 0.3774], ["Zn", 0.9379, 0.2961, 0.4817], ["Dy", 0.8781, 0.7735, 0.5553], ["O", 0.4234, 0.7444, 0.9112], ["Zn", 0.9403, 0.8767, 0.0204], ["O", 0.6774, 0.007, 0.5785], ["Dy", 0.9907, 0.644, 0.8476], ["O", 0.1004, 0.6719, 0.2184], ["O", 0.9794, 0.6476, 0.6492], ["N", 0.1791, 0.8881, 0.618], ["O", 0.6702, 0.1632, 0.7531], ["Zn", 0.4913, 0.8929, 0.8666], ["O", 0.6558, 0.1089, 0.1029], ["N", 0.0733, 0.9384, 0.0996], ["O", 0.8897, 0.8147, 0.8772], ["Zn", 0.4584, 0.1832, 0.3713], ["Dy", 0.3193, 0.0081, 0.6703], ["O", 0.5475, 0.8881, 0.3986], ["O", 0.1871, 0.0352, 0.825], ["Dy", 0.2332, 0.08, 0.391], ["O", 0.4065, 0.1722, 0.7433], ["N", 0.7031, 0.6009, 0.183], ["O", 0.1848, 0.1411, 0.5824], ["Zn", 0.1033, 0.2941, 0.6549], ["Dy", 0.2867, 0.1794, 0.9001], ["Dy", 0.0492, 0.0386, 0.6877], ["Zn", 0.0887, 0.3661, 0.8981], ["Dy", 0.2882, 0.6395, 0.2544], ["Dy", 0.8128, 0.463, 0.2894], ["Dy", 0.2653, 0.6197, 0.945], ["O", 0.5283, 0.892, 0.1548], ["O", 0.5253, 0.3252, 0.6043], ["N", 0.1961, 0.306, 0.7882], ["Zn", 0.2905, 0.4464, 0.7654], ["Dy", 0.3122, 0.3101, 0.1983], ["O", 0.304, 0.4547, 0.5935], ["N", 0.7339, 0.4522, 0.6193], ["Zn", 0.827, 0.704, 0.1159], ["N", 0.259, 0.8943, 0.3273], ["N", 0.8059, 0.8587, 0.1562], ["Zn", 0.4305, 0.4464, 0.0232], ["Zn", 0.4157, 0.8912, 0.3069], ["O", 0.2884, 0.4941, 0.13], ["Dy", 0.9435, 0.9563, 0.2725], ["Zn", 0.0523, 0.5528, 0.1137], ["O", 0.9021, 0.086, 0.8267], ["O", 0.9062, 0.944, 0.6217], ["Zn", 0.7333, 0.7574, 0.8575], ["Zn", 0.4981, 0.6219, 0.8023], ["O", 0.9095, 0.6113, 0.0187], ["O", 0.7129, 0.7363, 0.4525], ["Zn", 0.9949, 0.6704, 0.3414], ["Zn", 0.5541, 0.4864, 0.6016], ["Zn", 0.663, 0.3256, 0.4823], ["O", 0.8132, 0.3001, 0.3874], ["O", 0.0739, 0.0934, 0.3155], ["O", 0.4637, 0.2364, 0.9837], ["O", 0.8881, 0.5799, 0.4219]]}, "run_times": ["r²SCAN and HSE06 on the channel's crystal in our DFT code (8 atoms): 44 s on 16 vCPUs (Intel Xeon).", "melt, quench and vibrations of the glass with PET-MAD, 6 runs (115 atoms): 954 to 3,146 s each on 4 vCPUs (AMD EPYC, Intel Xeon).", "r²SCAN relaxation of the glass in our DFT code, 6 runs (115 atoms): 404 to 1,862 s each on 16 vCPUs (Intel Xeon).", "levels of the glass in our DFT code, once with HSE06 and twice with dielectric-dependent PBE0, 6 runs (115 atoms): 347 to 795 s each on 16 vCPUs (AMD EPYC, Intel Xeon).", "melt and quench of the insulator on the channel with PET-MAD, 10 runs (249 atoms): 669 to 1,585 s each on 16 vCPUs (AMD EPYC, Intel Xeon).", "r²SCAN relaxation of the stack in our DFT code, 10 runs (249 atoms): 342 to 769 s each on 16 vCPUs (AMD EPYC, Intel Xeon)."]}